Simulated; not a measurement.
{"formula": "Mo3Rh6Pt", "space_group": "P2_1/m", "property": "orbital make-up of the electronic states", "method": {"name": "r²SCAN, with Löwdin's projections of the states", "program": "our DFT code", "known_error": "In our tests on 61 crystals, our DFT code and VASP agreed within 0.05 eV on a centre and 1 point on a share nine times in ten, but another choice of orbitals often changes a share by 10 to 60% of itself, and typically moves a centre by 0.1 eV, or by 0.3 for an early metal's d and 0.7 for a metal's p."}, "notes": ["Our DFT code projects the states on free atoms' orbitals, made orthogonal by Löwdin's method, and our own script averages over energy, so counts and shares are approximate.", "A shell's centre is the mean energy of the middle 80% of its filled states, over all its element's atoms, and its marks are the means around their 10% and 90% points. Its count includes its share of the bonds, so a formally empty shell has one too.", "Energies are from the Fermi level, and states are counted down to −12 eV, or −17 for Mo 4d. A shell may have gaps between its marks, so its centre is a mean and needn't be a level. Weight in a distant band can pull a mark far out, and the centre too.", "Densities of states are of both spins, and are converged to about 5%, except beside narrow peaks and in dips. Those at the Fermi level are averaged over about 0.1 eV, so beside a steep edge they take in its tail.", "The rest of the states lies in shells that aren't named, such as most elements' outer s, or in no orbital, as between the atoms. Most metals' empty p shells aren't projected on, so their neighbours' counts and shares take in part of that weight.", "These states are calculated without spin–orbit coupling, which would split Pt 5d."], "structure": {"cell": {"a": 7.277, "b": 4.362, "c": 9.479, "beta": 108.35}, "sites": [["Mo", "2e", 0.0997, 0.25, 0.2318], ["Mo", "2e", 0.2945, 0.25, 0.0311], ["Mo", "2e", 0.693, 0.25, 0.6305], ["Rh", "2e", 0.1049, 0.25, 0.7379], ["Rh", "2e", 0.3076, 0.25, 0.5376], ["Rh", "2e", 0.4954, 0.25, 0.3286], ["Rh", "2e", 0.506, 0.25, 0.8375], ["Rh", "2e", 0.6991, 0.25, 0.1328], ["Rh", "2e", 0.8988, 0.25, 0.9322], ["Pt", "2e", 0.8976, 0.25, 0.4332]], "relaxed_in": "r²SCAN", "starting_structure": "a calculated one from the Alexandria database"}, "values": {"filled_shells": {"Mo 4d": {"electrons_per_atom": 5.1, "centre_eV": -2.94, "lower_mark_eV": -5.6, "upper_mark_eV": -0.6}, "Rh 4d": {"electrons_per_atom": 8.2, "centre_eV": -3.26, "lower_mark_eV": -5.5, "upper_mark_eV": -1.0}, "Pt 5d": {"electrons_per_atom": 8.8, "centre_eV": -4.04, "lower_mark_eV": -6.1, "upper_mark_eV": -1.2}}, "states_at_the_fermi_level_per_eV_per_atom": 0.83, "mean_states_per_eV_per_atom_in_ranges_from_the_fermi_level": {"−1.5 to 0 eV": 0.97, "−0.3 to 0 eV": 0.73, "0 to 0.3 eV": 0.82, "0 to 1.5 eV": 0.88}, "shares_at_the_fermi_level_percent": {"Rh 4d": 56, "Mo 4d": 29, "Pt 5d": 8, "the rest": 7}, "states_at_the_fermi_level_per_eV_per_atom_of_its_element": {"Mo 4d": 0.79, "Rh 4d": 0.78, "Pt 5d": 0.68}}, "ground_state": {"method": "r²SCAN", "program": "our DFT code", "energy_above_hull_meV_per_atom": 46, "magnetic_order": "none"}, "notes_on_the_results": {"notes": ["Within 1.5 eV of the Fermi level the density of states, per eV and atom and averaged over about 0.1 eV, is highest (1.32) at −1.25 eV. Within 1.5 eV of the Fermi level it is lowest (0.68) at −0.25 eV."]}, "run_times": {"this_property": ["Our DFT code, r²SCAN single point with density of states (20 atoms, 160 k-points, 1,200-point k-mesh for the density of states): 3.0 min on 16 vCPUs (Intel Xeon)."]}}